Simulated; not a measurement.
{"formula": "Bi2(SeO3)3", "space_group": "P2_1/c", "property": "Seebeck coefficient against doping and temperature", "of": {"carriers": "electrons"}, "method": {"name": "Boltzmann equation at a constant relaxation time, on r²SCAN's bands with spin–orbit coupling", "program": "The DFT code and BoltzTraP2 26.3.1", "known_error": "In our only tests with gaps over 1 eV in r²SCAN, on three oxides and TiCoSb, whose gaps reach 2.2 eV, it fell short of all 14 measured coefficients, typically by a third. Our checks add no k-points between the lines that a note describes, so a value can occasionally be off by several times what they show, above all where many bands cross near an edge, as in a supercell."}, "notes": ["Each mass is that of one parabolic band with as many electrons and the same conductivity or Seebeck coefficient.", "While one sign of carrier conducts, the coefficient depends on how the relaxation time changes with energy, and not on its length. The second set of values has scattering in proportion to the density of states, which in doped crystals missed measurements by more, nearly always falling short, and sometimes had the wrong sign.", "The highest power factor is sought among the dopings of 10¹⁷ to 10²¹ per cm³ that give the coefficient the carriers' own sign, and leave the Fermi level within 0.5 eV of the gap.", "Doping only moves the Fermi level in the static crystal's bands, which is crude at 10²¹ per cm³. Phonon drag and polarons are left out, and whether the crystal can be so doped or so heated isn't calculated.", "The remaining notes are on the crystal's structure and ground state.", "With spin–orbit coupling a gap in r²SCAN is usually too narrow, so it needn't be nearer the real one than the gap without."], "caution": "Some of these results are doubtful; see the notes after them.", "structure": {"cell": {"a": 13.543, "b": 4.735, "c": 15.402, "beta": 117.67}, "sites": [["Bi", "4e", 0.1534, 0.1377, 0.3439], ["Bi", "4e", 0.3313, 0.1332, 0.6887], ["Se", "4e", 0.0682, 0.7165, 0.1234], ["Se", "4e", 0.3293, 0.6224, 0.5185], ["Se", "4e", 0.4286, 0.5934, 0.8673], ["O", "4e", 0.0452, 0.6505, 0.7181], ["O", "4e", 0.057, 0.0506, 0.4326], ["O", "4e", 0.1567, 0.0551, 0.6827], ["O", "4e", 0.2131, 0.7039, 0.4109], ["O", "4e", 0.288, 0.6789, 0.6061], ["O", "4e", 0.2976, 0.0359, 0.293], ["O", "4e", 0.3179, 0.2377, 0.0102], ["O", "4e", 0.4127, 0.5573, 0.3395], ["O", "4e", 0.4892, 0.0337, 0.3003]], "relaxed_in": "r²SCAN", "starting_structure": "a measured one from the Crystallography Open Database"}, "values": {"net_doping_per_cm3": [1e+18, 1e+19, 1e+20, 1e+21], "seebeck_coefficient_microvolt_per_K": {"300 K": [-626, -427, -228, -26], "600 K": [-666, -468, -268, -61], "900 K": [-690, -492, -293, -89]}, "seebeck_coefficient_with_scattering_by_density_of_states_microvolt_per_K": {"300 K": [-622, -424, -227, -35], "600 K": [-668, -470, -270, -57], "900 K": [-687, -489, -289, -77]}, "seebeck_coefficient_by_axis_microvolt_per_K": {"best conducting": {"300 K": [-641, -443, -245, -33], "600 K": [-677, -478, -278, -63], "900 K": [-696, -497, -297, -87]}, "second": {"300 K": [-593, -394, -192, 12], "600 K": [-631, -433, -232, -34], "900 K": [-662, -463, -264, -71]}, "third": {"300 K": [-660, -461, -256, -18], "600 K": [-708, -510, -311, -151], "900 K": [-764, -566, -368, -182]}}, "conductivity_over_relaxation_time_1e18_per_ohm_m_s": {"300 K": [0.012, 0.12, 1.2, 7.8], "600 K": [0.0092, 0.092, 0.89, 6.4], "900 K": [0.0072, 0.072, 0.7, 5.2]}, "conductivity_over_relaxation_time_by_axis_1e18_per_ohm_m_s": {"best conducting": {"300 K": [0.023, 0.23, 2.3, 19], "600 K": [0.02, 0.2, 2.0, 15], "900 K": [0.016, 0.16, 1.6, 12]}, "second": {"300 K": [0.012, 0.12, 1.1, 3.5], "600 K": [0.0069, 0.069, 0.64, 3.1], "900 K": [0.0047, 0.047, 0.44, 2.6]}, "third": {"300 K": [0.0007, 0.007, 0.073, 0.5], "600 K": [0.00069, 0.0069, 0.068, 0.64], "900 K": [0.00071, 0.0071, 0.071, 0.74]}}, "fermi_level_above_the_conduction_band_bottom_eV": {"300 K": [-0.14, -0.08, -0.02, 0.11], "600 K": [-0.32, -0.2, -0.08, 0.1], "900 K": [-0.51, -0.33, -0.15, 0.08]}, "conductivity_mass_in_electron_masses": {"300 K": [2.4, 2.4, 2.4, 3.6], "600 K": [3.1, 3.1, 3.1, 4.4], "900 K": [3.9, 3.9, 4.0, 5.4]}, "seebeck_mass_in_electron_masses": {"300 K": [2.8, 2.8, 2.6, 0.87], "600 K": [1.9, 1.9, 1.8, 1.0], "900 K": [1.5, 1.5, 1.5, 1.0]}, "highest_power_factor_over_relaxation_time_1e10_W_per_m_K2_s": {"300 K": 6.4, "600 K": 7.5, "900 K": 7.7}, "doping_at_that_power_factor_per_cm3": {"300 K": 2e+20, "600 K": 2e+20, "900 K": 3e+20}, "seebeck_coefficient_at_that_power_factor_microvolt_per_K": {"300 K": -185, "600 K": -194, "900 K": -195}, "gap_of_these_bands_eV": 3.25}, "ground_state": {"method": "r²SCAN", "program": "dft", "energy_above_hull_meV_per_atom": 0, "magnetic_order": "none"}, "notes_on_the_results": {"notes": ["The bands have a gap of 3.25 eV, against a gap of 3.98 eV without spin–orbit coupling.", "The sums count the calculated bands' states within 1.2 eV of the band edges, with BoltzTraP2's limit on the Fermi function's argument (fd._FD_XMAX) set to 60. For the second set, our script finds the mean squared velocity at each energy in bins of 0.005 meV, on up to eight randomly shifted k-meshes.", "BoltzTraP2 interpolated the bands from 382 k-points that symmetry leaves distinct, and misses further points near the edges by about 1 meV. The crystal's lattice planes lie up to 13.6 Å apart, so each k-point near a band edge was put on a line of 16 across the zone, at right angles to those planes. As a check, the sums were repeated with lines of half as many, and with a Fourier series that is smoother from one line to the next, each time with other random shifts. That changes the given tables of Seebeck coefficients and conductivities by 2% or less, with a coefficient's size taken as at least 86 μV/K and at most 500.", "The values without an axis are for grains of all orientations side by side. In so low a symmetry the axes are the conductivity's principal ones, which are found anew at each doping and temperature. It can conduct under 5% as well along the third as it does at best, so the coefficient there is of little use.", "The remaining notes are on the crystal's structure and ground state.", "The ground state's band edges weren't searched for again with spin–orbit coupling, so its gap with that may be too wide.", "Without spin–orbit coupling, a wide gap in r²SCAN of an oxide of Bi is typically within about 10% of the measured edge of absorption."]}, "run_times": {"this_property": ["r²SCAN+SOC single point with band energies, 3 runs (56 atoms, 15 k-points): from 85 s (bands at 18 k-points) to 5.2 min (bands at 48 k-points) on 16 vCPUs, summing to 8.7 min.", "r²SCAN+SOC single point with band energies, 4 runs (56 atoms, 15 k-points): from 4.9 min to 11 min (both of those: bands at 79 k-points) on 16 vCPUs (Intel Xeon), summing to 30 min.", "BoltzTraP2, band interpolation and Boltzmann transport, 3 runs (56 atoms, 38 bands): from 15 s (198 irreducible k-points) to 23 s (382 irreducible k-points) on 4 vCPUs (AMD EPYC), summing to 60 s.", "Together these used 10 vCPU-hours."]}}